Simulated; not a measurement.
{"material": "amorphous Hf₅₃Ti₄₇ oxide", "family": "amorphous high-κ oxides", "design": {"base": "Hf", "second": "Ti", "second_percent": 47, "third": null, "third_percent": 0, "fourth": null, "fourth_percent": 0, "nitrogen": 0}, "nominal_atomic_percent": {"Hf": 17.67, "O": 66.67, "Ti": 15.67}, "method": "One cell of this glass, which learned potentials quenched from the melt and DFT then relaxed. One cell's values scatter about the glass's. Springs kept the hot anions from pairing. So fast a quench leaves more disorder than a real glass has, and the composition may really crystallise or unmix. VASP then calculated the cells in r²SCAN+rVV10 at one k-point, without spin. A cell counts as relaxed if no force is over 0.15 eV/Å. A learned potential proposes how the ions follow a strain or a field, and directions in which it slides are pinned. That can leave one cell's modulus a fifth too high. The moduli are Voigt's averages, an upper bound. Neighbours are counted within 1.32 times the cation's usual distance to its three nearest anions, and their means are over the cations. The mean bond length averages each kind of bond's median. The formation energy is from the elements' crystals and molecules, whose runs had their own cutoff and k-meshes, with no correction. The electrons' responses are plain r²SCAN's. The spectrum is of independent electrons on a finer mesh, with the empty bands raised by HSE06's shift. Tauc's line is fitted where α is 30,000 to 200,000 per cm, and no gap is given where it ends well below the cells' lowest transitions. The index is at 633 nm, from ε∞ in a finite field, with that spectrum's dispersion.", "check_against_measurements": {"summary": "Against measurements on dense films and bulk glasses of oxides and oxynitrides, this method's mean error, and its root-mean-square error in a change, were: density 1% low and 5% (45 cases); Young's modulus 18% low and 21% (29 cases); index 1% high and 3% (34 cases); dielectric constant κ 3% low and 37% (76 cases); Tauc gap 13% low and 23% (31 cases, and 1 with no value). Over amorphous materials of all sorts, they were 1% high and 2% for 50 bond lengths, and 1% high and 13% for 53 coordination numbers. No formation energy or thermal conductivity was compared.", "properties": {"density": {"bar": "met", "least_change_taken_as_resolved": "12%"}, "Young's modulus": {"bar": "missed, with an error in a change of 21% (23% among films), against a bar of 11% and 64% for predicting no change", "least_change_taken_as_resolved": "26%"}, "refractive index": {"bar": "missed, with an error in a change of 4.1% among films, against a bar of 3.5% and 19% for predicting no change", "least_change_taken_as_resolved": "7%"}, "dielectric constant κ": {"bar": "missed, with an error in a change of 37% (45% among films), against a bar of 15% and 90% for predicting no change", "least_change_taken_as_resolved": "57%"}, "Tauc gap": {"bar": "missed, with an error in a change of 23%, against a bar of 9% and 39% for predicting no change", "least_change_taken_as_resolved": "26%"}, "mean bond length": {"bar": "missed, with an error in a change of 2.7% among films, against a bar of 2% and 22% for predicting no change", "least_change_taken_as_resolved": "4%"}, "mean coordination number": {"bar": "missed, with an error in a change of 13% (15% among films), against a bar of 10% and 69% for predicting no change", "least_change_taken_as_resolved": "17%"}}}, "atoms_in_the_cell": {"Hf": 18, "O": 68, "Ti": 16}, "density_g_per_cm3": 6.905, "youngs_modulus_gpa": 134.827, "mean_coordination": 6.0, "mean_bond_length_angstrom": 2.033, "formation_energy_ev_per_atom": -3.525, "static_dielectric_constant": 24.139, "refractive_index": 2.227, "tauc_gap_ev": 4.228, "bulk_modulus_gpa": 101.305, "shear_modulus_gpa": 52.742, "electronic_dielectric_constant": 4.741, "hse06_gap_between_levels_at_gamma_ev": 4.234, "failures": [], "structure_from_the_learned_potential": {"cubic_cell_side_angstrom": 10.698, "positions_angstrom": {"Hf": [[9.529, 0.284, 8.713], [0.853, 10.18, 3.853], [4.658, 10.687, 3.228], [6.686, 5.286, 0.781], [9.68, 3.96, 9.992], [4.231, 3.124, 1.337], [6.837, 9.341, 7.915], [1.905, 1.191, 10.405], [0.781, 8.121, 6.739], [1.123, 3.79, 1.346], [1.457, 0.702, 6.782], [7.326, 2.595, 7.756], [5.213, 8.632, 0.391], [9.197, 7.103, 8.973], [9.042, 7.451, 4.5], [5.883, 7.986, 4.794], [9.583, 10.246, 1.359], [4.473, 2.591, 5.247]], "O": [[9.679, 3.586, 1.382], [8.034, 0.762, 2.399], [2.35, 2.177, 1.45], [4.701, 6.466, 4.114], [6.461, 5.967, 5.769], [2.537, 0.836, 8.511], [0.261, 5.457, 0.366], [10.412, 1.623, 7.332], [0.74, 1.209, 4.946], [2.116, 6.315, 3.531], [2.662, 10.112, 2.997], [8.305, 0.291, 10.607], [7.239, 6.878, 3.606], [6.232, 3.493, 4.481], [6.297, 1.014, 4.15], [7.66, 8.856, 5.439], [0.576, 7.372, 8.686], [8.92, 9.173, 3.068], [0.633, 4.169, 3.271], [3.234, 4.125, 4.973], [2.005, 9.667, 5.786], [2.855, 10.143, 0.252], [6.216, 9.322, 3.244], [5.113, 4.508, 10.541], [2.723, 8.075, 7.522], [6.305, 9.712, 9.821], [6.456, 4.394, 8.145], [4.208, 2.02, 3.235], [0.127, 0.132, 10.368], [6.291, 2.441, 1.348], [2.898, 4.727, 1.537], [8.678, 3.391, 6.49], [9.509, 7.084, 6.675], [7.552, 4.512, 2.529], [9.801, 6.454, 2.675], [8.784, 9.075, 8.556], [8.866, 0.607, 5.114], [5.987, 1.677, 9.335], [3.731, 3.231, 7.585], [3.427, 1.078, 6.106], [4.004, 7.808, 9.843], [8.7, 2.428, 9.266], [0.395, 3.734, 5.75], [0.298, 9.93, 7.623], [7.167, 7.224, 8.431], [9.815, 5.112, 8.318], [3.873, 7.969, 1.938], [5.693, 2.011, 6.78], [4.873, 10.383, 7.78], [1.043, 6.068, 6.071], [5.265, 10.641, 1.25], [9.497, 8.006, 0.179], [8.298, 5.465, 10.33], [9.157, 5.393, 4.789], [4.307, 5.925, 8.005], [5.148, 4.879, 2.371], [4.42, 9.441, 4.898], [0.049, 0.638, 2.43], [5.389, 8.165, 6.814], [0.736, 2.899, 10.191], [3.7, 2.457, 10.064], [8.912, 2.868, 3.873], [0.029, 8.543, 4.812], [2.428, 5.223, 9.443], [6.371, 7.163, 0.85], [1.765, 7.493, 0.347], [7.739, 0.478, 7.674], [0.553, 8.853, 2.051]], "Ti": [[9.451, 4.515, 3.029], [10.69, 7.096, 1.148], [4.348, 1.553, 8.19], [9.777, 2.121, 5.521], [6.049, 6.05, 7.525], [1.652, 4.89, 4.778], [6.287, 5.276, 3.93], [7.763, 10.307, 3.988], [3.613, 6.206, 2.62], [9.977, 5.054, 6.459], [6.583, 0.821, 0.136], [3.835, 9.373, 6.661], [3.971, 4.403, 8.989], [7.247, 2.365, 3.103], [2.319, 8.941, 1.401], [2.453, 7.048, 9.217]]}}, "structure_relaxed_by_dft": {"cubic_cell_side_angstrom": 10.681, "positions_angstrom": {"Hf": [[9.53, 0.281, 8.698], [0.86, 10.17, 3.854], [4.644, 0.007, 3.246], [6.656, 5.26, 0.752], [9.704, 3.958, 9.983], [4.233, 3.099, 1.325], [6.839, 9.332, 7.891], [1.92, 1.153, 10.363], [0.775, 8.132, 6.726], [1.115, 3.691, 1.397], [1.471, 0.724, 6.756], [7.34, 2.591, 7.764], [5.19, 8.637, 0.39], [9.169, 7.091, 8.969], [9.019, 7.447, 4.505], [5.842, 7.966, 4.806], [9.569, 10.21, 1.365], [4.467, 2.612, 5.26]], "O": [[9.656, 3.567, 1.388], [7.996, 0.749, 2.381], [2.374, 2.105, 1.437], [4.666, 6.469, 4.07], [6.396, 5.962, 5.756], [2.57, 0.794, 8.471], [0.291, 5.414, 0.424], [10.42, 1.638, 7.322], [0.752, 1.237, 4.922], [2.077, 6.301, 3.484], [2.662, 10.11, 2.98], [8.312, 0.275, 10.586], [7.213, 6.869, 3.622], [6.219, 3.502, 4.465], [6.301, 1.008, 4.166], [7.625, 8.849, 5.455], [0.56, 7.39, 8.676], [8.871, 9.136, 3.055], [0.612, 4.148, 3.296], [3.242, 4.155, 4.95], [1.994, 9.664, 5.761], [2.902, 10.097, 0.232], [6.188, 9.303, 3.257], [5.059, 4.505, 10.491], [2.71, 8.091, 7.52], [6.29, 9.714, 9.807], [6.524, 4.419, 8.143], [4.235, 2.047, 3.225], [0.15, 0.095, 10.35], [6.307, 2.477, 1.323], [2.875, 4.665, 1.539], [8.679, 3.38, 6.482], [9.487, 7.074, 6.662], [7.537, 4.522, 2.518], [9.787, 6.441, 2.697], [8.774, 9.064, 8.558], [8.89, 0.586, 5.092], [6.0, 1.691, 9.334], [3.688, 3.198, 7.558], [3.437, 1.053, 6.014], [4.008, 7.768, 9.821], [8.72, 2.421, 9.265], [0.412, 3.74, 5.763], [0.298, 9.936, 7.588], [7.151, 7.226, 8.415], [9.827, 5.118, 8.318], [3.854, 7.956, 1.923], [5.689, 2.057, 6.789], [4.909, 10.405, 7.739], [1.048, 6.082, 6.068], [5.265, 10.646, 1.274], [9.5, 7.965, 0.193], [8.299, 5.448, 10.323], [9.13, 5.38, 4.792], [4.274, 5.878, 7.968], [5.133, 4.875, 2.333], [4.386, 9.419, 4.895], [0.045, 0.644, 2.424], [5.357, 8.158, 6.826], [0.75, 2.859, 10.191], [3.702, 2.424, 10.027], [8.884, 2.86, 3.865], [0.021, 8.534, 4.8], [2.361, 5.23, 9.417], [6.342, 7.141, 0.826], [1.759, 7.485, 0.352], [7.742, 0.488, 7.657], [0.546, 8.837, 2.073]], "Ti": [[9.426, 4.529, 3.023], [0.013, 7.061, 1.166], [4.377, 1.559, 8.203], [9.774, 2.117, 5.502], [6.028, 6.04, 7.523], [1.642, 4.902, 4.783], [6.254, 5.277, 3.908], [7.737, 10.284, 3.991], [3.583, 6.181, 2.582], [9.956, 5.054, 6.456], [6.599, 0.818, 0.156], [3.822, 9.387, 6.653], [3.89, 4.395, 8.97], [7.232, 2.368, 3.094], [2.308, 8.938, 1.404], [2.428, 7.057, 9.201]]}}, "run_times": ["melt and quench on the learned potential PET-MAD-S 1.6 (with VASP's single points, to correct its pressure), 6 runs (102 atoms): 4,147 to 9,828 s each on 4 vCPUs (AMD EPYC, Intel Xeon).", "r²SCAN+rVV10 relaxation in VASP, 6 runs (102 atoms): 677 to 3,079 s each on 16 vCPUs (AMD EPYC, Intel Xeon).", "r²SCAN response to a field in VASP, 4 runs (102 atoms): 1,319 to 2,819 s each on 16 vCPUs (AMD EPYC).", "r²SCAN+rVV10 force constants in VASP, 4 runs (102 atoms): 748 to 1,099 s each on 16 vCPUs (AMD EPYC).", "r²SCAN+rVV10 elastic constants in VASP, 6 runs (102 atoms): 1,094 to 4,667 s each on 16 vCPUs (AMD EPYC, Intel Xeon).", "HSE06 levels in VASP, 4 runs (102 atoms): 202 to 392 s each on 16 vCPUs (AMD EPYC, Intel Xeon).", "r²SCAN optical spectrum in VASP, 4 runs (102 atoms): 551 to 1,059 s each on 16 vCPUs (AMD EPYC, Intel Xeon)."]}